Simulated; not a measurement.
{"formula": "YNi3Ge2", "space_group": "C2/m", "property": "plasma frequency and Fermi velocity", "method": {"name": "r²SCAN", "program": "The DFT code and BoltzTraP2 26.3.1", "known_error": "In our tests on 28 metals, its plasma frequencies missed the measured ones by 13% in the median and were mostly too high, most of all in the magnets Fe and FeSn, at 1.7 and 2.6 times the measured."}, "notes": ["BoltzTraP2 interpolated the bands from 614 irreducible k-points. The sums over the Fermi surface are at 300 K, without spin–orbit coupling. The plasma frequency is Drude's, unscreened. All electrons are taken to have one mean free path λ, which isn't calculated. Correlations that make electrons heavier are left out.", "These are the figures of the magnetic order that is given, and can change much with that order."], "caution": "The crystal's structure or ground state is in some doubt; see the notes after the results.", "structure": {"cell": {"a": 15.489, "b": 3.828, "c": 9.375, "beta": 107}, "sites": [["Y", "2a", 0, 0, 0], ["Y", "4i", 0.1569, 0, 0.7015], ["Ni", "2d", 0, 0.5, 0.5], ["Ni", "4i", 0.0473, 0, 0.3406], ["Ni", "4i", 0.2143, 0, 0.391], ["Ni", "4i", 0.323, 0, 0.0306], ["Ni", "4i", 0.3758, 0, 0.7969], ["Ge", "4i", 0.1991, 0, 0.1303], ["Ge", "4i", 0.3594, 0, 0.5441], ["Ge", "4i", 0.4669, 0, 0.2238]], "relaxed_in": "r²SCAN", "starting_structure": "a calculated one from the Alexandria database"}, "values": {"plasma_frequency_eV": 2.69, "rms_fermi_velocity_1e5_m_per_s": 2.93, "resistivity_times_mean_free_path_1e-16_ohm_m2": 21.4, "lowest_plasma_frequency_eV": 2.38, "highest_plasma_frequency_eV": 3.03, "resistivity_times_mean_free_path_along_best_axis_1e-16_ohm_m2": 16.6, "resistivity_times_mean_free_path_along_worst_axis_1e-16_ohm_m2": 27.2, "spin_polarisation_of_current_percent": 8}, "ground_state": {"method": "r²SCAN", "program": "dft", "energy_above_hull_meV_per_atom": 0, "magnetic_order": "ferromagnetic", "kind_of_order_is_decided_in_this_method": false}, "notes_on_the_results": {"notes": ["The plasma frequency is 3.03 eV along b, 2.63 at 7° from [101] and 2.38 at 21° from [10−1], with a root mean square of 2.69.", "The resistivity times λ is 16.6 × 10⁻¹⁶ Ω m² along b, 23.4 at 14° from [101] and 27.2 at 14° from [10−1], with a harmonic mean of 21.4.", "The mean plasma frequency is 1.98 eV for the majority spin and 1.83 eV for the minority spin, which add in squares. In these sums the two spins have 0.24 and 0.24 states per eV and atom, with root-mean-square velocities of 3.03 and 2.82 × 10⁵ m/s. With one relaxation time, the current's spin polarisation is 8%, in favour of the majority spin.", "The remaining notes are on the crystal's structure and ground state.", "The magnetic order is undecided, since the lowest states are too close to rank with confidence. DFT often gives a metal weak moments that the real one lacks, so this one's may not be real."]}, "run_times": {"this_property": ["r²SCAN single point with band energies, 6 runs (18 atoms, 392 k-points, spin-polarised): from 69 s (bands at 307 k-points) to 2.9 min (bands at 320 k-points) on 16 vCPUs, summing to 12 min.", "BoltzTraP2, band interpolation and Boltzmann transport, 3 runs (18 atoms): from 5 s (18 bands, 82 irreducible k-points) to 5 s (20 bands, 614 irreducible k-points) on 4 vCPUs (Intel Xeon), summing to 15 s.", "Together these used 3.2 vCPU-hours."]}}